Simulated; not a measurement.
{"formula": "GeSiO4", "space_group": "I-4", "property": "point defect", "of": {"defect": "O vacancy"}, "method": {"name": "r²SCAN supercell at one k-point, searched from several starting structures in PBEsol, corrected for its size, and set against HSE06's band edges", "program": "VASP 6.6.1, with our DFT code for the band edges and the permittivity, and pydefect 0.10.1 for the correction", "known_error": "Seven anion vacancies' levels were 0.6 eV from measured ones on average; formation energies were 0.5 eV off for Schottky and Frenkel pairs, nearly all in halides, and a like calculation of neutral oxygen vacancies was 0.8 eV off."}, "notes": ["Charges from +2 to 0 were calculated, in a supercell of 48 atoms whose images lie 9.9 Å apart. There, at one mean-value k-point, away from Γ, VASP relaxed six defect structures with PBEsol, and then, with r²SCAN, the best at each charge that the defect held. A relaxation stops, often at its first step in the second functional, once it is predicted to gain under 4 meV more in the first or 8 meV in the second, and that gain is counted. One that runs out of steps may have up to 50 meV left. The size correction (after Kumagai and Oba) uses a static permittivity of 4.1 to 4.6 by axis.", "The remaining notes are on the crystal's structure and ground state.", "The gap in r²SCAN is typically 20 to 30% too narrow, by our tests."], "caution": "Some of these results are doubtful; see the notes after them.", "structure": {"cell": {"a": 4.965, "c": 7.439}, "sites": [["Ge", "2a", 0, 0, 0], ["Si", "2c", 0, 0.5, 0.25], ["O", "8g", 0.1288, 0.2606, 0.1294]], "relaxed_in": "r²SCAN", "starting_structure": "a calculated one from the Alexandria database"}, "values": {"stable_charges": null, "transition_levels": null, "formation_energy_with_fermi_level_at_valence_band_top_eV": null, "formation_energy_with_fermi_level_in_mid_gap_eV": null}, "ground_state": {"method": "r²SCAN", "program": "our DFT code", "energy_above_hull_meV_per_atom": 50, "magnetic_order": "none"}, "notes_on_the_results": {"notes": ["The band edges are HSE06's, by our DFT code, 6.8 eV apart. Aligned by the mean electrostatic potential, HSE06's valence-band top lies 0.86 eV below r²SCAN's, and its conduction-band bottom 0.35 eV above r²SCAN's, whose gap is 5.60 eV with the supercell's settings. Unless it is said below, a deep level stays put while those edges move, so its depth changes by that edge's shift.", "The defect's levels aren't settled, since at a charge of +2 the whole cell rearranged. Started from the same rearrangement, the perfect supercell gains nothing that matters in PBEsol, so the rearrangement is the defect's own, and reaches too far for this cell.", "The study goes on without counting those runs of the defect, so none of the numbers below is settled. That leaves no calculated state at a charge of +2, though one there may be stable. It may lie far lower, so any formation energy below may be far too high, and any charge beyond those that were calculated is a guess. As the Fermi level rises through the gap, the defect's charge goes from +1 to 0. (+1/0) lies 1.31 eV above the valence-band top and 5.49 eV below the conduction-band bottom.", "At a charge of +1, with one unpaired electron and 57% of the atoms' spin on one Ge and two O, its nearest Si (at first 1.62 Å away) moves about 0.1 Å outwards, and its nearest Ge (at first 1.74 Å away) moves about 0.1 Å inwards. At a charge of 0, its nearest Si (at first 1.62 Å away) moves about 0.1 Å inwards, and its nearest Ge (at first 1.74 Å away) moves about 0.35 Å inwards.", "Formation energy, not settled: 1.33 eV with the Fermi level in mid-gap (0.02 eV at the valence-band top and 1.33 eV at the conduction-band bottom), under the conditions of growth that favour the defect most, with a chemical potential, counted from the element at 0 K, of −2.73 eV for O, in equilibrium with elemental Ge and solid GeO₂ from the Materials Project. Under the conditions that favour it least, it costs 1.63 eV more. These energies put the crystal 50 meV per atom above its competing phases of other formulas, so it is taken as level with them, which narrows the chemical potentials' range or fixes them.", "At a charge of +1 the defect can capture an electron from the conduction-band bottom, which frees 5.49 eV. Its luminescence isn't settled, since its levels aren't, so these numbers are only for information. The atoms then move, by 2.9 amu^½ Å in mass-weighted distance, and give 1.77 eV to phonons, so the emission peaks at 3.72 eV. Of that relaxation, 0.40 eV is the correction for the cell's size, mostly for the ions' polarisation beyond it. The motion and its forces are only those within the cell. By the forces that set off that motion, the phonons' mean energy is 66 meV, and so the Huang–Rhys factor is 27. That makes the band 0.81 eV wide at half its height in the cold, and 0.87 eV at 300 K. The two states' parabolas cross 2.0 eV up, which is the classical barrier to capture without light. Any error in HSE06's gap passes into these energies.", "At a charge of +2 at least one starting structure didn't settle, or rearranged the whole cell, and is left out. No run was made at a negative charge, since the search stops where PBEsol shows no level of the defect's own for more electrons, so such a state isn't ruled out.", "These further numbers aren't settled. A state at a charge of +2 isn't counted, since the whole cell rearranged. If it is counted, then by r²SCAN's own states, at +2, +1 and 0, (+2/0) lies 2.17 eV above the valence-band top."]}, "run_times": {"this_property": ["Our DFT code, r²SCAN single point (6 atoms, 5×5×5 k-mesh): 6 s on 4 vCPUs (Intel Xeon).", "Our DFT code, HSE06 single point with band energies (6 atoms, 4×4×4 k-mesh, bands at 1 k-point): 7 s on 16 vCPUs (AMD EPYC).", "Our DFT code, r²SCAN single point with band energies (6 atoms, 6×6×6 k-mesh, bands at 4 k-points): 4 s on 4 vCPUs (AMD EPYC).", "Our DFT code, r²SCAN DFPT Γ-point phonons, permittivity and Born charges with their ground state (6 atoms, 5×5×5 k-mesh, further k-points of its own for the field's response): 17 s on 4 vCPUs (Intel Xeon 6975P-C).", "pydefect, finite-size charge corrections, 6 runs: 2 to 3 s each on 4 vCPUs (Intel Xeon), summing to 16 s.", "Its runs, timed or not, include those on the perfect crystal, and any on an element, but not those behind its hull of competing phases."]}}